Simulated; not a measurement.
{"formula": "C10H10N4O6", "space_group": "Fdd2", "property": "spin–orbit splittings at the band edges", "method": {"name": "r²SCAN with spin–orbit coupling", "program": "dft", "known_error": "In our tests on 11 semiconductors with no atom heavier than tellurium, r²SCAN's split-off energies were typically 5% under the measured ones (in Carrier and Wei, arXiv:cond-mat/0403409), while its gaps are usually too narrow, and its spin splittings have had only one test against measurement (Sakano et al., arXiv:1205.3005)."}, "notes": ["The bands, and so the gap, were made self-consistent with spin–orbit coupling, with no atom moved.", "Coordinates of k are in the reciprocal axes of the conventional cell.", "The remaining notes are on the crystal's structure and ground state.", "In a crystal of molecules, the gap in r²SCAN+rVV10 was typically 35 to 45% narrower than by G₀W₀ in our tests."], "values": {"r²SCAN_gap_without_the_coupling_eV": 2.08, "r²SCAN_gap_with_the_coupling_eV": 2.08, "valence_top_at": "Γ", "conduction_bottom_at": "near k = (0, 0, 0.5)", "valence_spin_splitting_meV": 0, "valence_spin_splitting_coefficient_α_eV_Å": "under 0.05", "conduction_spin_splitting_meV": 0}, "structure": {"cell": {"a": 23.368, "b": 27.075, "c": 3.499}, "sites": [["C", "16b", 0.0312, 0.0038, 0], ["C", "16b", 0.054, 0.0494, 0.1074], ["C", "16b", 0.0681, 0.4658, 0.3896], ["C", "16b", 0.1124, 0.0559, 0.1001], ["C", "16b", 0.1238, 0.2247, 0.131], ["H", "16b", 0.0271, 0.0796, 0.2023], ["H", "16b", 0.0522, 0.43, 0.299], ["H", "16b", 0.0588, 0.2762, 0.2232], ["H", "16b", 0.0929, 0.1978, 0.0339], ["H", "16b", 0.1168, 0.34, 0.4307], ["O", "16b", 0.0073, 0.2061, 0.7337], ["O", "16b", 0.0296, 0.3589, 0.9616], ["O", "16b", 0.0614, 0.1438, 0.5941], ["N", "16b", 0.013, 0.1631, 0.5945], ["N", "16b", 0.1034, 0.269, 0.2347]], "relaxed_in": "r²SCAN+rVV10", "starting_structure": "a measured one from the Crystallography Open Database"}, "ground_state": {"method": "r²SCAN+rVV10", "program": "dft", "energy_above_hull_meV_per_atom": 453, "magnetic_order": "none"}, "notes_on_the_results": {"notes": ["Without the coupling, neither edge is a threefold level that lies clear of the other bands, so no split-off energy is given.", "Spins at the valence edge: the band's two branches lie within 1 meV of each other. Near Γ they have no splitting that is linear in k, or one with a coefficient under 0.05 eV Å.", "Spins at the conduction edge: the band's two branches lie within 1 meV of each other. The edge lies 0.178 Å⁻¹ from the zone-boundary point k = (0.5, 0.5, 0.5), where time reversal makes them meet, and 8.8 meV lower than the band there. That is more than the splitting, so the edge has been moved by something else, and no linear coefficient describes it."]}, "run_times": {"this_property": ["r²SCAN single point (60 atoms, 20 k-points): 59 s on 4 vCPUs (Intel Xeon).", "r²SCAN single point (60 atoms, 96 k-points): 39 s on 16 vCPUs (Intel Xeon).", "r²SCAN single point with band energies, 2 runs (60 atoms, 20 k-points): 37 s (bands at 12 k-points) and 40 s (bands at 30 k-points) on 16 vCPUs (Intel Xeon).", "r²SCAN+SOC single point with band energies (60 atoms, 20 k-points, with a search for the band edges over many further k-points): 2.5 min on 16 vCPUs (Intel Xeon).", "Together these used 74 vCPU-minutes."]}}